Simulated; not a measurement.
{"formula": "TaRuSe4", "space_group": "Pmn2_1", "property": "surface energy and work function", "of": {"face": "(0 1 3)", "terminations": ["Se, with Se at 0.85 Å, TaSe2 (out of Ta2Se2) at 1.45 Å, Se at 1.93 Å, RuSe at 2.33 Å, Ta at 2.63 Å, Se at 2.88 Å and Ru2Se at 3.32 Å beneath it as cut", "Se, with Se at 0.69 Å, Se at 1.47 Å, Ta (out of Ta2Se2) at 1.80 Å, Se at 2.07 Å, Ru at 2.51 Å, Se at 2.61 Å, TaSe at 2.89 Å and Se at 3.40 Å beneath it as cut"]}, "method": {"name": "r²SCAN+rVV10 on a slab", "program": "dft", "known_error": "In our r²SCAN tests on four faces of Fe and Ni, work functions were 0.25 to 1.0 eV too low, and Fe's mean surface energy matched measurement; other magnets' are untested."}, "notes": ["The slab was started in the crystal's magnetic order, and no other was tried at the face.", "The surface stress is rough: in our test on one face of a metal, it went from 0.8 to 1.9 N/m with the mesh and the thickness.", "Layers, chains or molecules can stay where the learned potential left them, with forces under the limit, so the outer atoms' moves are unsure.", "The moments are sizes, for each element's outermost atoms, however deep those lie. Each is within a sphere whose radius is about 0.4 of its atom's shortest bond, so a change in that bond at the face changes the value by that alone.", "The cut isn't flat, but goes round some atoms.", "The cut breaks 3.1 Ta–Se (2.75 to 2.76 Å) bonds per nm², for the two new faces together.", "The slab's two sides differ, so its energy and stress are their means, and any pair of numbers is in the order of the terminations.", "The slab is bare and stoichiometric. A learned potential (PET-OMat) chose its cut and starting positions, from which r²SCAN+rVV10 relaxed it, with its middle held. A reconstruction may have been missed, and no other thickness was tried.", "The values leave out spin–orbit coupling.", "The remaining notes are on the crystal's structure and ground state.", "The magnetic orders were compared without spin–orbit coupling, which is strong on Ru, and can change which is lowest.", "r²SCAN+rVV10 can give a metal moments that are too large, or that the real one lacks, and can choose the wrong order."], "caution": "The crystal's structure or ground state is in some doubt; see the notes after the results.", "values": {"mean_surface_energy_J_per_m2": 0.34, "work_function_eV": [5.62, 5.63], "mean_tensile_surface_stress_averaged_over_directions_N_per_m": 0.3, "outer_atoms_move_out_from_slab_middle_A": [{"Se": -0.14}, {"Se": -0.48}], "moment_within_spheres_of_topmost_atoms_μB": [{"Ru": 0.58}, {"Ru": 0.59}], "their_moment_within_spheres_in_the_crystal_μB": [{"Ru": 0.56}, {"Ru": 0.56}]}, "structure": {"cell": {"a": 3.462, "b": 11.839, "c": 12.611}, "sites": [["Ru", "2a", 0, 0.0384, 0], ["Ru", "2a", 0, 0.2494, 0.4892], ["Ta", "2a", 0, 0.5517, 0.9972], ["Ta", "2a", 0, 0.7623, 0.4937], ["Se", "2a", 0, 0.0637, 0.3899], ["Se", "2a", 0, 0.184, 0.8546], ["Se", "2a", 0, 0.3504, 0.1074], ["Se", "2a", 0, 0.3939, 0.6361], ["Se", "2a", 0, 0.5609, 0.3848], ["Se", "2a", 0, 0.6951, 0.8541], ["Se", "2a", 0, 0.8529, 0.0991], ["Se", "2a", 0, 0.9072, 0.6354]], "relaxed_in": "r²SCAN+rVV10", "starting_structure": "a guess, made by putting other elements into another crystal's structure, and relaxing or resizing it with learned potentials", "slab": {"atoms": 72, "thickness_A": 11.9, "surface_cell": {"a": 3.46, "b": 37.69, "gamma": 90.0}}}, "ground_state": {"method": "r²SCAN+rVV10", "program": "dft", "energy_above_hull_meV_per_atom": 27, "magnetic_order": "ferrimagnetic", "kind_of_order_is_decided_in_this_method": false}, "notes_on_the_results": {"notes": ["The remaining notes are on the crystal's structure and ground state.", "The magnetic order is undecided, since the lowest states are too close to rank with confidence. Its opposed Ru moments are equal, as in an antiferromagnet, and it counts as ferrimagnetic only because no symmetry relates their sites.", "Spin–orbit coupling takes the ground state's density of states at the Fermi level from 0.23 to 0.15 per eV per atom."]}, "run_times": {"this_property": ["The learned potential PET-OMat, first guess at the structure, which DFT may not use (24 atoms): 10 s on 4 vCPUs (AMD EPYC).", "The learned potential PET-OMat, screening and relaxations of candidate slabs, 2 runs (at most 96 atoms): 60 s (1 face) and 4.3 min (13 faces) on 16 vCPUs.", "r²SCAN+rVV10 relaxation in a fixed cell, 2 runs (spin-polarised, cell with vacuum): 1.9 min (24 atoms, 44 k-points, 5 steps) and 13 min (72 atoms, 11 k-points, 7 steps) on 16 vCPUs (Intel Xeon).", "r²SCAN+rVV10 single point, 4 runs (spin-polarised): from 96 s (24 atoms, 80 k-points, cell with vacuum) to 10 min (72 atoms, 32 k-points, cell with vacuum) on 16 vCPUs (Intel Xeon), summing to 24 min.", "Together these used 12 vCPU-hours.", "These runs were for 2 cuts of its faces together."]}}